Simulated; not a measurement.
{"material": "amorphous Si₆₄C₁₇N₁₁O₈ at 2.235 g/cm³", "family": "covalent amorphous films", "design": {"base": "Si", "second": "C", "second_percent": 17, "third": "N", "third_percent": 11, "fourth": "O", "fourth_percent": 8, "packing": 88}, "nominal_atomic_percent": {"C": 17.0, "N": 11.0, "O": 8.0, "Si": 64.0}, "method": "One cell of this glass, which learned potentials quenched from the melt and DFT then relaxed. One cell's values scatter about the glass's. Springs hindered gas molecules from forming while it was hot, and O from bonding to C or H. The density is an input. So fast a quench leaves far more dangling bonds than a real film has, and the composition may really crystallise or unmix. VASP then calculated the cells in r²SCAN+rVV10 at one k-point, without spin. A cell counts as relaxed if no force is over 0.15 eV/Å. A learned potential proposes how the ions follow a strain or a field, and directions in which it slides are pinned. That can leave one cell's modulus a fifth too high. The moduli are Voigt's averages, an upper bound. Neighbours are counted within 0.4 Å of the sum of their covalent radii but not across four-membered rings, and their means are over the atoms other than hydrogen. The mean bond length averages each kind of bond's median, and leaves out bonds to hydrogen. The formation energy is from the elements' crystals and molecules, whose runs had their own cutoff and k-meshes, with no correction. The electrons' responses are plain r²SCAN's. The spectrum is of independent electrons on a finer mesh, with the empty bands raised by HSE06's shift. The index is at 633 nm, from ε∞ in a finite field, with that spectrum's dispersion. A defect's absorption can pull a cell's index below √ε∞.", "check_against_measurements": {"summary": "Against measurements on deposited films, at their measured densities, this method's mean error, and its root-mean-square error in a change, were: Young's modulus 15% high and 31% (9 cases, and 4 with no value); index 31% high and 76% (10 cases, and 7 with no value); dielectric constant κ 4% low and 23% (13 cases, and 1 with no value). Over amorphous materials of all sorts, they were 1% high and 2% for 50 bond lengths, and 1% high and 13% for 53 coordination numbers. The index did no better than predicting no change. No formation energy or thermal conductivity was compared.", "properties": {"Young's modulus": {"bar": "missed, with an error in a change of 31%, against a bar of 22% and 143% for predicting no change", "least_change_taken_as_resolved": "37%"}, "dielectric constant κ": {"bar": "missed, with an error in a change of 23%, against a bar of 15% and 40% for predicting no change", "least_change_taken_as_resolved": "27%"}, "mean bond length": {"bar": "missed, with an error in a change of 2.7% among films, against a bar of 2% and 22% for predicting no change", "least_change_taken_as_resolved": "4%"}, "mean coordination number": {"bar": "missed, with an error in a change of 13% (15% among films), against a bar of 10% and 69% for predicting no change", "least_change_taken_as_resolved": "17%"}}, "failed": {"refractive index": "an error in a change of 76%, against a bar of 3.5% and 18% for predicting no change"}}, "atoms_in_the_cell": {"C": 17, "N": 12, "O": 8, "Si": 65}, "density_g_per_cm3": 2.235, "youngs_modulus_gpa": 125.569, "mean_coordination": 3.549, "mean_bond_length_angstrom": 2.022, "formation_energy_ev_per_atom": -0.275, "pressure_gpa": -4.91, "bulk_modulus_gpa": 68.451, "shear_modulus_gpa": 52.572, "hse06_gap_between_levels_at_gamma_ev": 0.236, "failures": ["It gave no response to a field. Its gap in r²SCAN is under 0.25 eV, which is too narrow for a finite field."], "structure_from_the_learned_potential": {"cubic_cell_side_angstrom": 12.0, "positions_angstrom": {"C": [[2.489, 6.651, 4.277], [11.735, 11.431, 8.139], [5.341, 10.35, 6.777], [9.766, 6.84, 10.725], [9.067, 9.63, 0.117], [5.001, 7.176, 6.089], [0.584, 4.314, 4.344], [9.508, 9.643, 3.294], [4.086, 4.736, 8.308], [10.259, 4.476, 6.166], [1.162, 4.51, 7.357], [11.938, 7.049, 5.992], [9.545, 9.343, 6.2], [11.66, 9.447, 10.648], [11.77, 9.153, 1.681], [2.654, 7.38, 7.396], [9.449, 7.094, 1.684]], "N": [[9.992, 0.386, 6.005], [7.049, 8.571, 4.654], [9.677, 6.903, 7.755], [10.04, 4.639, 3.13], [0.149, 11.792, 0.444], [9.508, 9.385, 9.148], [2.163, 9.92, 11.988], [9.386, 6.926, 4.728], [0.24, 6.917, 9.004], [4.311, 8.19, 0.155], [5.437, 9.27, 9.644], [7.228, 8.287, 7.649]], "O": [[3.09, 0.093, 5.749], [11.708, 6.774, 3.204], [11.258, 2.268, 7.734], [10.789, 4.664, 8.936], [0.582, 0.843, 5.937], [10.505, 2.31, 4.201], [4.842, 11.081, 4.084], [3.189, 9.375, 5.258]], "Si": [[8.801, 11.104, 6.06], [1.03, 6.472, 7.468], [5.595, 5.894, 4.838], [5.468, 3.685, 8.855], [0.686, 10.18, 7.328], [2.552, 8.23, 11.852], [2.497, 3.953, 8.554], [7.783, 6.452, 10.761], [8.964, 8.497, 7.756], [2.447, 9.052, 8.267], [0.031, 1.245, 11.412], [4.057, 10.784, 5.467], [10.756, 10.666, 9.395], [6.781, 11.568, 7.209], [10.06, 0.777, 4.325], [10.76, 3.894, 4.564], [3.107, 4.581, 1.894], [6.293, 7.505, 3.309], [7.537, 4.438, 9.574], [3.818, 0.329, 9.777], [3.806, 2.728, 0.231], [9.87, 8.919, 1.641], [9.978, 6.328, 3.243], [3.435, 11.114, 11.743], [2.686, 6.956, 2.39], [1.878, 3.754, 5.632], [11.362, 0.788, 7.031], [2.003, 1.279, 5.267], [11.393, 10.038, 3.371], [4.372, 6.525, 7.807], [11.697, 0.29, 2.117], [1.023, 3.701, 2.588], [0.453, 7.409, 1.608], [5.44, 1.984, 10.509], [8.482, 11.185, 3.638], [3.502, 4.951, 4.289], [7.588, 7.07, 1.302], [10.574, 6.253, 0.407], [4.428, 8.52, 1.959], [9.672, 0.723, 10.548], [0.705, 6.201, 4.511], [0.933, 8.264, 9.881], [3.266, 7.739, 5.622], [7.248, 9.286, 0.59], [6.219, 8.592, 6.243], [1.612, 1.384, 2.897], [4.485, 10.264, 8.524], [7.002, 11.273, 1.851], [11.291, 3.909, 7.532], [0.444, 10.13, 0.198], [11.475, 8.973, 5.77], [10.176, 6.257, 6.192], [2.256, 2.169, 10.319], [10.814, 4.136, 1.598], [3.405, 0.743, 1.496], [8.801, 8.578, 4.676], [10.586, 6.29, 9.118], [6.707, 1.774, 7.836], [5.231, 9.483, 11.36], [9.918, 8.731, 10.714], [10.379, 1.926, 0.921], [6.234, 7.777, 9.044], [4.736, 11.046, 2.432], [7.83, 2.114, 9.887], [8.732, 11.484, 0.258]]}}, "structure_relaxed_by_dft": {"cubic_cell_side_angstrom": 12.0, "positions_angstrom": {"C": [[2.469, 6.68, 4.238], [11.836, 11.423, 8.132], [5.341, 10.35, 6.769], [9.75, 6.831, 10.755], [9.132, 9.733, 0.136], [4.981, 7.177, 6.055], [0.58, 4.298, 4.353], [9.507, 9.648, 3.309], [4.065, 4.735, 8.275], [10.236, 4.454, 6.196], [1.151, 4.517, 7.352], [11.897, 7.032, 5.981], [9.547, 9.323, 6.202], [11.674, 9.454, 10.625], [11.784, 9.117, 1.678], [2.64, 7.38, 7.347], [9.401, 7.098, 1.691]], "N": [[10.001, 0.358, 6.044], [7.023, 8.558, 4.639], [9.637, 6.865, 7.765], [10.008, 4.624, 3.18], [0.121, 11.747, 0.498], [9.53, 9.333, 9.124], [2.197, 9.919, 11.994], [9.357, 6.917, 4.738], [0.217, 6.92, 8.99], [4.409, 8.292, 0.186], [5.424, 9.299, 9.649], [7.201, 8.289, 7.645]], "O": [[3.109, 0.118, 5.767], [11.654, 6.764, 3.207], [11.285, 2.257, 7.729], [10.785, 4.655, 8.946], [0.579, 0.845, 5.885], [10.521, 2.295, 4.264], [4.863, 11.135, 4.092], [3.202, 9.397, 5.206]], "Si": [[8.8, 11.07, 6.111], [1.007, 6.477, 7.45], [5.728, 5.738, 4.924], [5.471, 3.638, 8.705], [0.744, 10.166, 7.262], [2.642, 8.223, 11.861], [2.47, 3.981, 8.576], [7.766, 6.471, 10.774], [8.946, 8.464, 7.752], [2.456, 9.052, 8.199], [11.809, 1.182, 11.447], [4.066, 10.797, 5.463], [10.757, 10.644, 9.31], [6.751, 11.579, 7.245], [9.956, 0.818, 4.405], [10.762, 3.895, 4.604], [3.069, 4.604, 1.911], [6.194, 7.444, 3.357], [7.449, 4.338, 9.724], [3.801, 0.374, 9.806], [3.812, 2.801, 0.2], [9.871, 8.929, 1.643], [9.912, 6.311, 3.253], [3.436, 11.157, 11.788], [2.618, 6.972, 2.323], [1.919, 3.786, 5.633], [11.41, 0.769, 7.047], [2.028, 1.306, 5.283], [11.419, 9.978, 3.399], [4.336, 6.526, 7.749], [11.842, 0.221, 2.216], [1.013, 3.669, 2.587], [0.393, 7.347, 1.641], [5.474, 2.088, 10.484], [8.445, 11.158, 3.658], [3.55, 5.027, 4.297], [7.532, 7.14, 1.274], [10.518, 6.204, 0.429], [4.414, 8.569, 1.979], [9.73, 0.561, 10.29], [0.694, 6.199, 4.503], [0.923, 8.305, 9.807], [3.27, 7.753, 5.578], [7.322, 9.39, 0.58], [6.186, 8.579, 6.226], [1.707, 1.403, 2.924], [4.469, 10.287, 8.521], [7.036, 11.349, 1.808], [11.298, 3.902, 7.538], [0.461, 10.099, 0.19], [11.48, 8.941, 5.774], [10.15, 6.235, 6.201], [2.18, 2.168, 10.349], [10.728, 4.022, 1.673], [3.477, 0.815, 1.496], [8.775, 8.56, 4.683], [10.574, 6.285, 9.125], [6.799, 1.88, 7.62], [5.289, 9.583, 11.371], [9.937, 8.753, 10.722], [10.315, 1.727, 1.202], [6.194, 7.785, 9.029], [4.779, 11.114, 2.443], [7.918, 2.023, 9.705], [8.88, 11.702, 0.285]]}}, "run_times": ["melt and quenches on learned NEPs in LAMMPS, and an anneal on PET-MAD-S 1.6, 6 runs (98 to 102 atoms): 3,276 to 4,859 s each on 4 vCPUs (AMD EPYC).", "r²SCAN+rVV10 relaxation in VASP, 6 runs (98 to 102 atoms): 508 to 2,044 s each on 16 vCPUs (AMD EPYC, Intel Xeon).", "r²SCAN response to a field in VASP, 3 runs (98 to 102 atoms): 1,955 to 2,944 s each on 16 vCPUs (AMD EPYC).", "r²SCAN response to a field in VASP (again, by damped steps, as the Born charges had missed their sum rule), 2 runs (98 atoms): 3,477 to 3,913 s each on 16 vCPUs (AMD EPYC, Intel Xeon).", "r²SCAN+rVV10 force constants in VASP, 3 runs (98 to 102 atoms): 808 to 953 s each on 16 vCPUs (AMD EPYC).", "r²SCAN+rVV10 elastic constants in VASP, 6 runs (98 to 102 atoms): 872 to 1,502 s each on 16 vCPUs (AMD EPYC, Intel Xeon).", "HSE06 levels in VASP, 4 runs (98 to 102 atoms): 105 to 162 s each on 16 vCPUs (AMD EPYC, Intel Xeon).", "r²SCAN optical spectrum in VASP, 4 runs (98 to 102 atoms): 547 to 1,128 s each on 16 vCPUs (AMD EPYC).", "r²SCAN response to a field in VASP, with no result: 60 s on 16 vCPUs (Intel Xeon)."]}